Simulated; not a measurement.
{"formula": "Na3Mn2ZrTe6", "space_group": "C2/m", "property": "band gap", "method": {"name": "HSE06, without phonons or spin–orbit coupling", "program": "dft", "known_error": "In our tests HSE06 and r²SCAN disagreed on which magnets are half-metals, as on Co₂MnSi and Co₂FeSi, and we have no test of one spin's gap against measurement."}, "notes": ["HSE06 exaggerates a metal's splitting of the spins, and can make a half-metal of one that really has no such gap, or no moments.", "The calculation keeps the crystal's symmetry, so it could miss a gap that needs orbitals or charges to order, or atoms to pair.", "The remaining notes are on the crystal's structure and ground state.", "r²SCAN+rVV10 can give a metal moments that are too large, or that the real one lacks, and can choose the wrong order."], "values": {"band_gap_eV": 0.0, "gap_of_one_spin_eV": 1.32}, "structure": {"cell": {"a": 7.174, "b": 12.477, "c": 7.8, "beta": 107.82}, "sites": [["Na", "2a", 0, 0, 0], ["Na", "4g", 0, 0.3347, 0], ["Mn", "4h", 0, 0.1666, 0.5], ["Zr", "2d", 0, 0.5, 0.5], ["Te", "4i", 0.2359, 0, 0.7179], ["Te", "8j", 0.242, 0.3315, 0.7174]], "relaxed_in": "r²SCAN+rVV10", "starting_structure": "a calculated one from the Alexandria database"}, "ground_state": {"method": "r²SCAN+rVV10", "program": "dft", "energy_above_hull_meV_per_atom": 26, "band_gap_eV": 0.0, "band_gap_with_spin_orbit_eV": 0.0, "magnetic_order": "ferromagnetic"}, "notes_on_the_results": {"notes": ["It is a half-metal in HSE06: the minority spin has a gap of 1.32 eV, with the Fermi level about 0.1 eV above the gap's lower edge.", "In r²SCAN+rVV10 it is a half-metal too.", "The remaining notes are on the crystal's structure and ground state.", "The ground state's Fermi level lies about 0.4 eV below a gap of about 0.4 eV, with 1 hole between them for every 12 atoms."]}, "run_times": {"this_property": ["HSE06 single point with band energies (12 atoms, 48 k-points, bands at 12 k-points, spin-polarised): 2.4 min on 16 vCPUs (Intel Xeon).", "HSE06 single point with band energies (12 atoms, 48 k-points, bands at 12 k-points, spin-polarised): 1.9 min on 32 vCPUs (Intel Xeon).", "PBEsol+U single point, 2 runs (12 atoms, 8 k-points, spin-polarised): 11 to 14 s each on 4 vCPUs (Intel Xeon).", "PBEsol+U search for the lowest filling of the orbitals (12 atoms, 8 k-points, spin-polarised, light settings): 15 s on 4 vCPUs (Intel Xeon).", "Together these used 1.7 vCPU-hours."]}}